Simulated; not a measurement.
{"property": "binding of a point defect to a dislocation", "host": "SiC", "host_structure": "zinc-blende", "dislocation": "90° Shockley partial", "burgers_vector": "1/6⟨112⟩, 1.78 Å long", "line": "⟨110⟩", "glide_plane": "{111}", "core": "Si core", "form": "glide set, with the double-period reconstruction", "defect": "Ti in place of Si", "series": ["Substitutes for Si, and its vacancy, at the 90° Shockley partial (Si core; double period) in 3C-SiC, by defect", "Ti in place of Si at the dislocations of 3C-SiC, by dislocation"], "definition": "The defect's energy in the perfect crystal less that at its best place found at the core, each over the same cell without it, so that a positive value means attraction. The defect is defined by the atoms added and removed, and may take any shape. The main value has the Fermi level at the middle of each method's own gap, and on each side the charge that HSE06 makes stable there, among those found. The cores' own bands keep their filling.", "cell": "A periodic cell of 576 atoms, 12.3 Å long along the line, has two straight dislocations of opposite sign, joined by a ribbon of intrinsic stacking fault. Each lies 15 Å from the nearest other, and the cell was strained to cancel its mean stress, except along the line. The two cores are chemically unlike. One dislocation takes the defect.", "method": "Plane-wave PAW DFT in our DFT code, at 0 K, with no vibrations or spin–orbit coupling. Every run has a cutoff of 330 eV (the middle of its fade, and below the program's default for many elements) and Gaussian smearing of 0.01 eV. r²SCAN relaxed the structures, at its own lattice. The values in HSE06 and a dielectric-dependent r²SCAN hybrid (15.3% exact exchange, which is 1/ε∞ in r²SCAN) are single points on those. Each supercell's energy follows our DFT code's search for lower electronic states, magnetic ones included. The reference is a perfect supercell of 576 atoms with the same length along the line. Forces are under 0.02 eV/Å, at the k-point (¼, ¼, ¼). Charged cells have Kumagai and Oba's correction, with r²SCAN's static permittivity (a mean of 9.8), and the two cells are aligned by the potential at the atoms farthest from the cores. A charge counts only where our own test finds its carriers bound to the defect, and not spread through the cell or along a core. A carrier that only a hybrid's own relaxation would trap is missed.", "search": "At the core the learned potential PET-MAD made 64 relaxations, from unlike sites and from random leaps. At each charge of the main search another learned potential relaxed 44 starts. DFT relaxed 24 structures: the lowest of those and some sites picked for their strain or bonding, and at other charges its own lowest and some with a bond opened. The perfect crystal was searched likewise, with 3 in DFT.", "known_errors": "This kind of calculation missed its small check against measurements. In Si, r²SCAN binds neutral O 44% and neutral B 90% more strongly than measured, and neutral Au 53% more weakly, though measurements average over sites. A weaker check of sites, mostly against images of nitride alloys, passed with 9 of 10: in eight cases in GaN, AlN and diamond (four from one experiment) r²SCAN puts the solute on the observed side of the core, as its size alone would, and in GaN it picks the dislocation that gathers more Al, but not the one that gathers more Mg. Binding energies in other hosts, and the charge levels, are unchecked. In 15 repeats, a cell with 1.8 times the atoms changed r²SCAN's binding by 0.025 eV (3%) on average, and by up to 0.08 eV (20%) for a charged dopant in GaAs. In 5, a longer line changed it by 0.016 eV (1%) on average. In 29 random cases, two searches from different seeds, one twice as wide and neither with exchanges of atoms, gave main values within 0.05 eV in 25. For a vacancy and an interstitial in SiC they differed by 0.6 and 0.7 eV (19 and 66%). In 6 cases the energy at some charge differed by over 0.1 eV, so the other charges and the levels are less sure. On 67 bindings in 14 semiconductors, r²SCAN in VASP differed by 0.024 eV (2%) on average, and at most by 0.18 eV (43%), for Cu in InP. That leaves out five in which VASP ended in another spin state, and those in which it gave no value. In 58 tests of r²SCAN, PBEsol and RPBE on small cells, these settings gave forces within 0.5% of those at 600 eV with the default cores.", "charge": {"at_the_core": 0, "in_the_perfect_crystal": 0}, "binding_energy_eV": {"r²SCAN": 0.83, "HSE06": 0.82, "dielectric-dependent r²SCAN hybrid": 0.85}, "agreement": "All find attraction. They span 0.03 eV, or 4% of their mean size.", "by_charge": {"+3": {"r²SCAN at the core": "3 C at 2.00–2.06 Å, 1.0 μB, but not stable while the clean core is neutral, so the core itself may hold these carriers", "r²SCAN in the perfect crystal": "not calculated"}, "+2": {"r²SCAN at the core": "3 C at 2.00–2.07 Å, 0.0 μB", "r²SCAN in the perfect crystal": "leaves holes in a band"}, "+1": {"r²SCAN at the core": "3 C at 2.03–2.05 Å, 1.0 μB", "r²SCAN in the perfect crystal": "not calculated"}, "0": {"r²SCAN at the core": "4 C at 2.02–2.08 Å, 0.0 μB", "r²SCAN in the perfect crystal": "4 C at 2.00 Å, 0.0 μB", "binding_eV": {"r²SCAN": 0.83, "HSE06": 0.82}}, "−2": {"r²SCAN at the core": "leaves electrons in a band", "r²SCAN in the perfect crystal": "leaves electrons in a band"}}, "charge_levels": {"about": "Transitions between the charges that count, in eV above the perfect crystal's valence edge, so with no shallow, hydrogen-like ones. HSE06 has only the charges that r²SCAN makes stable in or near its gap, at the core or in the crystal. The core's are given only within the window in which the clean core stays neutral, as judged by the clean array's bands and by opening a bond to trap two carriers.", "r²SCAN": {"crystal's_gap": 1.72, "in_the_perfect_crystal": "none found", "window": [0.52, 1.72], "at_the_core": {"+2/+1": 0.71, "+1/0": 0.75}, "binding_eV_with_the_Fermi_level_at_the_window's_ends": [1.24, 0.83]}, "HSE06": {"crystal's_gap": 2.23, "in_the_perfect_crystal": "none found", "window": [0.64, 2.23], "at_the_core": {"+2/0": 1.06}, "binding_eV_with_the_Fermi_level_at_the_window's_ends": [1.65, 0.82]}}, "by_place": {"about": "r²SCAN's binding at each unlike place that it relaxed, with the charge 0 there and in the perfect crystal.", "columns": ["x from the core's middle (Å)", "y", "the clean site's volume (% over the crystal's)", "nearest atoms", "binding (eV)"], "rows": [[-0.4, -1.8, 9.2, "4 C at 2.02–2.08 Å", 0.83], [-0.2, -1.8, 7.7, "4 C at 2.00–2.15 Å", 0.77], [2.5, -1.8, 4.7, "4 C at 2.01–2.13 Å", 0.66], [-0.6, 0.7, 10.9, "3 C at 1.97–2.06 Å", 0.1], [6.8, -7.0, 0.2, "4 C at 2.00–2.01 Å", 0.01, "between the dislocations"], [-1.1, 3.2, -5.2, "4 C at 1.96–1.99 Å", -0.22], [1.9, 0.8, 13.9, "3 C + 1 Si at 1.96–2.44 Å", -0.32]]}, "structures_in_r²SCAN": {"about": "Of the main states. Atoms are given in Å from the guest, with z along the line, and at the core y normal to {111}. The crystal's nearest neighbours are 1.89 Å apart. A Löwdin charge depends on its basis, and suits only a comparison of the two places.", "clean_core": {"period_ang": 6.16, "in_6.16_ang_of_line": {"rings_of_3_4_5_or_7_atoms": {"5": 4, "7": 8}, "atoms_without_their_four_usual_neighbours": {"Si bonded to 3 C and 1 Si": 4}}, "shortest_and_longest_bonds_ang": {"Si–C": [1.84, 2.04], "Si–Si": [2.34, 2.34]}, "least_and_greatest_bond_angle_deg": [94, 134]}, "at_the_core": {"ang_from_the_core's_middle": 1.9, "side": "away from the extra half-plane (stretched)", "clean_site's_Voronoi_volume_percent_over_the_crystal's": 9.2, "clean_site's_neighbours": {"C": 4}, "electron's_potential_energy_at_the_clean_site_over_the_far_atoms'_eV": -0.41, "nearest_atoms": "4 C at 2.02–2.08 Å", "ang_off_its_site": 0.03, "host_atoms_that_moved_over_0.3_bonds": 0, "Lowdin_charge_e": 1.19, "moment_added_to_the_cell_muB": 0.0, "atoms": ["Ti 0.00 0.00 0.00", "C -0.59 1.92 -0.14", "C -1.91 -0.70 0.07", "C 1.15 -0.66 -1.56", "C 1.17 -0.66 1.59", "Si 0.46 2.62 1.23", "Si 0.28 0.01 -3.08", "Si 0.29 0.00 3.09", "Si -1.74 -2.58 0.08", "Si 1.05 -2.56 -1.48", "Si -2.79 -0.02 -1.47", "Si 1.06 -2.56 1.59", "Si -2.76 -0.02 1.63", "Si -0.25 2.64 -1.86", "Si 3.00 -0.05 -1.46"]}, "in_the_perfect_crystal": {"nearest_atoms": "4 C at 2.00 Å", "ang_off_its_site": 0.0, "host_atoms_that_moved_over_0.3_bonds": 0, "Lowdin_charge_e": 1.16, "moment_added_to_the_cell_muB": 0.0, "relaxation_volume_from_the_cell's_pressure_ang3": 5.3, "atoms": ["Ti 0.00 0.00 0.00", "C 0.95 -0.67 -1.63", "C 0.95 -0.67 1.63", "C -1.89 -0.67 0.00", "C 0.00 2.00 0.00", "Si 0.00 0.00 3.10", "Si 0.00 0.00 -3.10", "Si -2.69 0.00 1.55", "Si -0.89 2.53 1.55", "Si -2.69 0.00 -1.55", "Si -0.89 2.54 -1.55", "Si -1.79 -2.53 0.00", "Si 1.79 2.53 0.00", "Si 0.90 -2.53 1.55", "Si 2.69 0.00 1.55", "Si 0.90 -2.53 -1.55", "Si 2.69 0.00 -1.55"]}}, "run_times": ["r²SCAN relaxation of the host alone in the dipole's cell, with a search for lower electronic states, in our DFT code (576 atoms): 19 s on one H100.", "a search of a defect's sites and shapes, with the learned potential PET-MAD, 2 runs (576 atoms): 184 to 286 s each on 16 vCPUs (AMD EPYC).", "r²SCAN relaxation of the defect in the dipole's cell, with a search for lower electronic states, in our DFT code, 24 runs (576 atoms): 23 to 68 s each on one H100.", "relaxations with a learned potential, and not DFT, 8 runs (576 atoms): 6 to 10 s each on one shared H100.", "r²SCAN relaxation of the host after the guest has left, in the dipole's cell, with a search for lower electronic states, in our DFT code, 3 runs (576 atoms): 18 to 21 s each on one H100.", "HSE06 single point of the defect in the dipole's cell, with a search for lower electronic states, in our DFT code, 3 runs (576 atoms): 34 to 37 s each on one H100.", "HSE06 single point of the host alone in the dipole's cell, with a search for lower electronic states, in our DFT code (576 atoms): 29 s on one H100.", "r²SCAN relaxation of carriers that the clean core traps, in the dipole's cell, with a search for lower electronic states, in our DFT code, 2 runs (576 atoms): 20 to 21 s each on one H100.", "HSE06 single point of carriers that the clean core traps, in the dipole's cell, with a search for lower electronic states, in our DFT code (576 atoms): 29 s on one H100.", "dielectric-dependent r²SCAN hybrid single point of the defect in the dipole's cell, with a search for lower electronic states, in our DFT code (576 atoms): 44 s on one H100.", "dielectric-dependent r²SCAN hybrid single point of the host alone in the dipole's cell, with a search for lower electronic states, in our DFT code (576 atoms): 43 s on one H100.", "r²SCAN relaxation of the host alone in the perfect supercell, with a search for lower electronic states, in our DFT code (576 atoms): 245 s on 16 vCPUs (AMD EPYC).", "r²SCAN relaxation of the defect in the perfect supercell, with a search for lower electronic states, in our DFT code, 3 runs (576 atoms): 22 to 32 s each on one H100.", "HSE06 single point of the defect in the perfect supercell, with a search for lower electronic states, in our DFT code (576 atoms): 35 s on one H100.", "HSE06 single point of the host alone in the perfect supercell, with a search for lower electronic states, in our DFT code (576 atoms): 29 s on one H200.", "dielectric-dependent r²SCAN hybrid single point of the defect in the perfect supercell, with a search for lower electronic states, in our DFT code (576 atoms): 42 s on one H100.", "dielectric-dependent r²SCAN hybrid single point of the host alone in the perfect supercell, with a search for lower electronic states, in our DFT code (576 atoms): 36 s on one H200."]}